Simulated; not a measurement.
{"formula": "Cu3NbSe4", "space_group": "P-43m", "property": "band gap", "method": {"name": "HSE06, without phonons or spin–orbit coupling, but for the values that name the coupling", "program": "dft", "known_error": "In our tests on nine compounds of Cu with an early transition metal, HSE06 was usually too wide, by 0.3 eV on average, and in two such oxides of Ag it was within 0.25."}, "notes": ["HSE06's band edges were sought on its k-mesh, at points where the ground state's bands lie at or near their edges, and where its own levels pointed to a narrower gap. So a place that symmetry doesn't fix is usually taken from those bands, and is only rough.", "Coordinates of k are in the reciprocal axes of the conventional cell."], "structure": {"cell": {"a": 5.663}, "sites": [["Cu", "3c", 0, 0.5, 0.5], ["Nb", "1b", 0.5, 0.5, 0.5], ["Se", "4e", 0.2505, 0.2505, 0.2505]], "relaxed_in": "r²SCAN", "starting_structure": "a calculated one from the Materials Project"}, "values": {"band_gap_eV": 2.2, "gap_type": "indirect", "valence_top_at": "R", "conduction_bottom_at": "X", "least_direct_gap_eV": 2.74, "least_direct_gap_at": "near k = (0.5, 0.5, 0.27)", "band_gap_with_spin_orbit_eV": 2.18}, "measured": ["The measured band gap is 2.14 eV, an indirect gap, at an unstated temperature, by optical absorption, taken here to be of the form with space group P-43m (Grima-Gallardo et al., Journal of Alloys and Compounds, 2016).", "The measured least direct gap is 2.45 eV, at an unstated temperature, by optical absorption (Grima-Gallardo et al., Journal of Alloys and Compounds, 2016).", "The measured optical gap is 2.17 eV, from a Tauc plot for direct transitions, at an unstated temperature, by diffuse reflectance, on a powder, taken here to be of the form with space group P-43m (Chen et al., Inorganic Chemistry Frontiers, 2017).", "A measured gap includes the effects of vibrations and of spin–orbit coupling, which usually narrow it, and an optical one is lower again by the exciton's binding. Where the gap is indirect, a value that isn't said to be direct or indirect may be the lowest direct gap.", "A measured optical gap includes the effect of vibrations, which usually narrow it, by as much as 1 eV in the widest gaps. The exciton's binding lowers it too, and only some calculations include that. It can lie above a calculated one where the gap is indirect or forbidden, or where it is read from a Tauc plot, which depends on the kind of transition that is assumed.", "Measured: band gap 2.14 eV (powder, optical absorption).", "Measured: smallest direct gap 2.45 eV (powder, optical absorption)."], "ground_state": {"method": "r²SCAN", "program": "dft", "energy_above_hull_meV_per_atom": 0, "band_gap_eV": 1.54, "magnetic_order": "none"}, "notes_on_the_results": {"notes": ["The gap with spin–orbit coupling is HSE06's, less the 0.02 eV that the coupling takes from the gap in r²SCAN on this structure."]}, "run_times": {"this_property": ["HSE06 single point with band energies (8 atoms, 54 k-points, bands at 2 k-points): 32 s on 16 vCPUs (AMD EPYC).", "r²SCAN+SOC single point with band energies (8 atoms, 54 k-points, with a search for the band edges): 1.8 min on 16 vCPUs (Intel Xeon).", "Together these used 37 vCPU-minutes.", "Of these, the runs added for a study of the band edges with spin–orbit coupling used 29 vCPU-minutes."]}}